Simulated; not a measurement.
{"material": "amorphous Zr₈₀N₂₀", "nominal_atomic_percent": {"N": 20.0, "Zr": 80.0}, "how_its_cells_were_made": "The learned potential PET-MAD-S 1.6 cooled 6 melts of about 100 atoms (starting temperature 3400 to 3800 K) at 81 to 680 K/ps, with its pressure corrected to DFT's, to 45% of their starting temperature, and then to 300 K in a few ps. VASP, in r²SCAN at one k-point, without spin, then relaxed each glass's atoms and volume at 0 K. Springs keep nitrogen atoms from pairing while a cell is hot, so a real melt might lose that nitrogen as gas. So fast a quench leaves more disorder than a real glass has, and the composition may really crystallise or unmix.", "cell": "Number 3 of 4. One cell's values scatter about the glass's.", "atoms_in_the_cell": {"N": 20, "Zr": 80}, "structure": {"method": "A learned potential's quench, relaxed in r²SCAN by VASP.", "cubic_cell_side_angstrom": 12.531, "positions_angstrom": {"N": [[7.23, 6.72, 0.53], [2.39, 11.92, 7.19], [5.94, 11.84, 11.82], [1.69, 3.77, 11.75], [7.14, 3.16, 11.02], [0.83, 1.25, 5.83], [4.3, 9.27, 2.09], [4.32, 7.25, 11.96], [2.64, 0.53, 1.99], [7.33, 1.31, 8.25], [5.48, 6.65, 9.19], [2.62, 9.33, 10.49], [11.54, 6.82, 10.46], [11.35, 12.14, 7.34], [0.11, 8.26, 3.49], [10.16, 9.4, 1.98], [9.1, 1.05, 1.48], [11.95, 10.02, 10.73], [11.03, 3.72, 5.95], [11.46, 12.28, 4.51]], "Zr": [[1.14, 6.41, 4.51], [5.81, 3.18, 0.43], [11.35, 1.32, 0.96], [11.15, 4.05, 3.72], [8.07, 5.11, 11.93], [3.95, 10.83, 6.0], [4.63, 10.52, 10.42], [7.24, 10.1, 6.02], [10.05, 8.69, 10.63], [7.35, 6.06, 8.04], [8.79, 4.18, 5.71], [3.65, 4.19, 5.27], [9.43, 0.29, 8.57], [1.52, 4.0, 3.12], [0.6, 0.69, 8.11], [8.56, 8.36, 0.7], [8.83, 9.02, 8.21], [5.64, 2.74, 7.34], [8.2, 3.16, 9.05], [2.26, 9.91, 8.27], [10.08, 5.95, 9.29], [5.46, 9.02, 3.93], [9.66, 0.54, 3.53], [3.47, 7.35, 9.97], [4.03, 0.19, 0.05], [12.24, 8.65, 5.71], [10.89, 6.33, 12.46], [9.11, 3.25, 1.78], [2.68, 3.34, 8.24], [0.8, 1.0, 3.57], [6.2, 1.08, 10.4], [3.1, 9.05, 0.15], [2.1, 2.36, 0.92], [11.14, 5.91, 6.32], [5.52, 8.53, 7.84], [1.46, 11.2, 10.85], [11.66, 10.49, 3.26], [3.06, 5.45, 12.46], [4.11, 1.91, 2.95], [11.29, 3.43, 8.2], [6.07, 12.29, 4.49], [7.87, 5.96, 2.65], [0.75, 3.42, 5.93], [6.55, 3.28, 3.74], [6.03, 6.22, 5.2], [5.96, 10.34, 0.95], [7.76, 10.95, 10.97], [10.72, 7.4, 2.97], [11.7, 9.46, 0.39], [10.61, 3.16, 10.98], [0.65, 1.84, 10.97], [11.71, 10.36, 8.51], [4.07, 5.37, 2.89], [0.87, 7.11, 1.47], [8.0, 1.27, 6.1], [3.26, 7.93, 5.9], [5.34, 7.34, 1.31], [9.46, 11.44, 1.03], [1.2, 6.49, 7.66], [11.06, 1.44, 5.98], [0.62, 8.2, 10.6], [2.19, 9.04, 3.26], [1.12, 11.73, 1.17], [6.37, 7.63, 10.98], [3.72, 11.39, 2.85], [12.46, 4.16, 0.67], [0.55, 5.08, 10.36], [3.03, 1.22, 5.95], [8.58, 1.66, 11.92], [6.28, 11.96, 7.87], [10.91, 11.94, 11.08], [8.72, 7.5, 5.47], [3.5, 2.78, 10.88], [0.64, 11.49, 5.82], [3.48, 0.33, 8.87], [10.06, 11.03, 5.9], [5.68, 4.51, 10.09], [6.86, 0.65, 1.61], [8.45, 9.88, 3.34], [4.29, 5.69, 7.6]]}}, "density": {"method": "The volume that VASP's r²SCAN gave after the learned potential's quench.", "known_error": "Against 31 measured amorphous metals it was 3% high on average, and its root-mean-square error in a change was 9%.", "g_per_cm3": 6.4}, "resistivity": {"method": "Calculated by the Kubo–Greenwood formula, in r²SCAN without spin, by our plane-wave PAW DFT code, at 500 eV on a shifted 3×3×3 mesh. The formula's delta function is broadened to a half-width of 0.1 eV at 1/e of its height. The conductivity is averaged over the axes. The structure is VASP's relaxed one, with no thermal motion, so the temperature enters only by the Fermi function. Spin–orbit coupling, localisation beyond the cell, and a real sample's impurities, voids and surfaces are left out.", "known_error": "It narrowly missed our bar on 93 measured amorphous metals with under 40% of Mn, Fe and Co. It was about 10% low on average, and the root-mean-square error of the logarithm was 26% (32% among films), against 53% for one constant. By a split made afterwards, the 71 that are based on transition metals give 21% against 28%, with 83% of clearly different pairs in the right order, where our bar is 85%. All ten that measure over 300 µΩ cm came out at 0.4 to 0.7 of that. Only one of the 93 held nitrogen, and none was a boride or phosphide of an early transition metal.", "cautions": ["Some of these results are doubtful; see the notes after them."], "at_300_k_microohm_cm": 191.0, "at_other_broadenings_microohm_cm": {"0.05 eV": 203.0, "0.2 eV": 183.0, "0.4 eV": 177.0}, "notes_on_the_results": {"cautions": ["In this cell, the program found no broadening at which the conductivity is level at 300 K.", "Among the checked alloys that were calculated at 100 to 200 µΩ cm, one constant did as well as this method (22%), so a small difference from another such alloy may not be real."]}}, "density_of_states": {"method": "Our sums over the same levels, in r²SCAN without spin, by our plane-wave PAW DFT code, each broadened by exp(−x²/s²) with s = 0.15 eV, and counting both spins.", "known_error": "It wasn't checked against measurements. A measured Sommerfeld coefficient is larger than the bare one, by the electrons' coupling to vibrations and spins.", "at_the_fermi_level_per_ev_and_atom": 0.85}, "run_times": ["r²SCAN ground state and Kubo–Greenwood sums in our DFT code (100 atoms): 255 s on 16 vCPUs (AMD EPYC)."]}